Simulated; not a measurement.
{"formula": "RbTlCO3", "space_group": "C2/m", "property": "electric field gradients and quadrupole couplings", "method": {"name": "r²SCAN", "program": "dft", "known_error": "In our tests on 74 crystals, 83 quadrupole couplings of various elements lay typically 10% from the measured ones, and within 25% four times in five, though small ones can be far off."}, "notes": ["The gradients are for atoms at rest. Vzz is the tensor's principal value of largest size. A coupling is the size of eQVzz/h, for the isotope's tabulated quadrupole moment Q (Stone, IAEA, INDC(NDS)-0833, 2021). A site's number counts its element's sites in the structure's order.", "Spin–orbit coupling is left out, which can move the gradients at and beside Tl. In our tests it moved some heavy elements' by next to nothing, and Bi's in Bi₂Se₃ by over half.", "We haven't compared a gradient at Tl with measurement, so the known error doesn't cover it.", "The remaining notes are on the crystal's structure and ground state.", "The gap in r²SCAN is typically 20 to 30% too narrow, by our tests."], "caution": "Some of these results are doubtful; see the notes after them.", "values": {"sites": {"Rb": {"Vzz_1e21_V_per_m2": 5.4, "asymmetry": 0.32, "Vzz_axis": "at 79° to its shortest bond (to O)", "isotope": "87Rb", "quadrupole_coupling_size_MHz": 17.4, "highest_NQR_line_MHz": 8.87}, "Tl": {"Vzz_1e21_V_per_m2": -12.1, "asymmetry": 0.5}, "C": {"Vzz_1e21_V_per_m2": 2.96, "asymmetry": 0.26}, "O1": {"Vzz_1e21_V_per_m2": -12.7, "asymmetry": 0.75, "isotope": "17O", "quadrupole_coupling_size_MHz": 7.87, "highest_NQR_line_MHz": 2.17}, "O2": {"Vzz_1e21_V_per_m2": 11.4, "asymmetry": 0.83, "isotope": "17O", "quadrupole_coupling_size_MHz": 7.08, "highest_NQR_line_MHz": 1.92}}}, "structure": {"cell": {"a": 13.593, "b": 5.271, "c": 8.545, "beta": 129.35}, "sites": [["Rb", "4i", 0.09, 0, 0.4027], ["Tl", "4i", 0.3392, 0, 0.9438], ["C", "4i", 0.3354, 0, 0.2926], ["O", "4i", 0.2959, 0, 0.3929], ["O", "8j", 0.1446, 0.2885, 0.7626]], "relaxed_in": "r²SCAN", "starting_structure": "a calculated one, made by putting other elements into a structure from the Materials Project or the Crystallography Open Database and relaxing it with the learned potential PET-OMat"}, "ground_state": {"method": "r²SCAN", "program": "dft", "energy_above_hull_meV_per_atom": 4, "magnetic_order": "none"}, "notes_on_the_results": {"notes": ["Where the asymmetry is near 1, Vzz's sign and axis say little."]}, "run_times": {"this_property": ["r²SCAN single point with electric field gradients (12 atoms, 180 k-points): 28 s on 4 vCPUs (Intel Xeon)."]}}